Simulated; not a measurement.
{"formula": "In2AlCrTe6", "space_group": "C2/c", "property": "magnetic ground state among collinear orders", "method": {"name": "r²SCAN+rVV10", "program": "dft", "known_error": "On insulators without a U in our tests, it told rightly whether a magnet has a net moment or is an antiferromagnet in 124 of 135, missed measured ordered moments by 0.4 μB on average, and gave an order to 9 of 22 that really have none. Its competing phases and elements may have used any of our builds. Put on one zero, their energies agreed within 0.13 meV per atom in nine of ten, but about one magnetic run in fifty ended in another state."}, "notes": ["The moments are spins alone, and a site's is that within a sphere whose radius is about 0.4 of its atom's shortest bond.", "A label such as Te1 counts that element's sites, in the structure's order.", "The values with spin–orbit coupling rest on a further run, with no atom moved and the spins started along c. All the others leave it out."], "caution": "Some of these results are doubtful; see the notes after them.", "structure": {"cell": {"a": 13.636, "b": 12.522, "c": 7.263, "beta": 99.56}, "sites": [["In", "8f", 0.1761, 0.095, 0.2822], ["Al", "4e", 0, 0.7468, 0.25], ["Cr", "4e", 0, 0.4167, 0.25], ["Te", "8f", 0.1071, 0.4185, 0.6125], ["Te", "8f", 0.1221, 0.2816, 0.0869], ["Te", "8f", 0.1312, 0.1071, 0.6389]], "relaxed_in": "r²SCAN+rVV10", "starting_structure": "a calculated one from the Alexandria database"}, "values": {"magnetic_order": "antiferromagnetic", "kind_of_order_is_decided_in_this_method": true, "net_moment_μB_per_formula_unit": 0.0, "site_moments_μB": {"Cr": [3.21, -3.21], "Te1": [0.1, -0.1], "Te2": [0.05, -0.05]}, "with_spin_orbit": {"sizes_of_spin_moments_μB": {"Cr": 3.22}}, "without_it_on_the_same_k_points": {"sizes_of_spin_moments_μB": {"Cr": 3.21}}, "list_of_orders": [{"order": "the ground state's order (spins opposed in none of the Cr–Cr pairs at 4.19 Å and all at 8.30 Å)", "energy_meV_per_magnetic_atom": -2.7}, {"order": "spins opposed in none of the Cr–Cr pairs at 4.19 Å and half at 8.30 Å", "energy_meV_per_magnetic_atom": -1.4}, {"order": "parallel spins", "energy_meV_per_magnetic_atom": 0}, {"order": "spins opposed in 1/4 of the Cr–Cr pairs at 4.19 Å and half at 8.30 Å", "energy_meV_per_magnetic_atom": 5.5}, {"order": "spins opposed in all of the Cr–Cr pairs at 4.19 Å and all at 8.30 Å", "energy_meV_per_magnetic_atom": 31}]}, "ground_state": {"method": "r²SCAN+rVV10", "program": "dft", "energy_above_hull_meV_per_atom": 83}, "notes_on_the_results": {"notes": ["By their coarse meshes of k-points, the list's energies can be several meV off.", "Spins are parallel out to 7.26 Å, and opposed in all of the Cr–Cr pairs at 8.30 Å and in all at 9.24 Å. The spins form alternating (100) layers, 6.7 Å apart.", "This is the lowest state found from ten collinear starts. The list's distances and energies, per Cr, are from rougher runs with fewer k-points, on the structure relaxed from parallel spins. With the full k-points, and relaxed only where that promised a gain, this state lies 2.7 meV per Cr below parallel spins. Relaxing this order promised next to no gain, so its structure is the one to which the parallel start relaxed. The list leaves out further states, from +12.0 up.", "The ground state's band edges weren't searched for again with spin–orbit coupling, so its gap with that may be too wide.", "Calculated moments can open a gap as narrow as this crystal's in one that is really a metal, as r²SCAN's do in TaSe₂, though a real gap may also be wider."]}}